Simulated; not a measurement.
{"formula": "MoMnIr2", "space_group": "P4/mmm", "property": "plasma frequency and Fermi velocity", "method": {"name": "r²SCAN", "program": "The DFT code and BoltzTraP2 26.3.1", "known_error": "In our tests on 28 metals, its plasma frequencies missed the measured ones by 13% in the median and were mostly too high, most of all in the magnets Fe and FeSn, at 1.7 and 2.6 times the measured."}, "notes": ["BoltzTraP2 interpolated the bands from 322 irreducible k-points. The sums over the Fermi surface are at 300 K, without spin–orbit coupling. The plasma frequency is Drude's, unscreened. All electrons are taken to have one mean free path λ, which isn't calculated. Correlations that make electrons heavier are left out.", "These are the figures of the magnetic order that is given, and can change much with that order.", "The remaining notes are on the crystal's structure and ground state.", "r²SCAN can give a metal moments that are too large, or that the real one lacks, and can choose the wrong order."], "values": {"plasma_frequency_eV": 5.89, "rms_fermi_velocity_1e5_m_per_s": 5.55, "resistivity_times_mean_free_path_1e-16_ohm_m2": 8.75, "lowest_plasma_frequency_eV": 5.81, "highest_plasma_frequency_eV": 6.03, "resistivity_times_mean_free_path_along_best_axis_1e-16_ohm_m2": 8.72, "resistivity_times_mean_free_path_along_worst_axis_1e-16_ohm_m2": 8.8, "spin_polarisation_of_current_percent": -20}, "structure": {"cell": {"a": 3.863, "c": 3.78}, "sites": [["Mo", "1a", 0, 0, 0], ["Mn", "1c", 0.5, 0.5, 0], ["Ir", "2e", 0, 0.5, 0.5]], "relaxed_in": "r²SCAN", "starting_structure": "a calculated one from the Alexandria database"}, "ground_state": {"method": "r²SCAN", "program": "dft", "energy_above_hull_meV_per_atom": 128, "magnetic_order": "ferrimagnetic"}, "notes_on_the_results": {"notes": ["The plasma frequency is 5.81 eV in the ab plane and 6.03 along c, with a root mean square of 5.89.", "The resistivity times λ is 8.72 × 10⁻¹⁶ Ω m² in the ab plane and 8.80 along c, with a harmonic mean of 8.75.", "The mean plasma frequency is 3.72 eV for the majority spin and 4.56 eV for the minority spin, which add in squares. In these sums the two spins have 0.26 and 0.35 states per eV and atom, with root-mean-square velocities of 5.35 and 5.71 × 10⁵ m/s. With one relaxation time, the current's spin polarisation is 20%, in favour of the minority spin."]}, "run_times": {"this_property": ["r²SCAN single point with band energies (4 atoms, 3,456 k-points, bands at 135 k-points, spin-polarised): 28 s on 4 vCPUs (Intel Xeon).", "r²SCAN single point with band energies, 2 runs (4 atoms, 3,456 k-points, spin-polarised): 9 s (bands at 322 k-points) and 11 s (bands at 320 k-points) on 16 vCPUs (AMD EPYC).", "BoltzTraP2, band interpolation and Boltzmann transport, 2 runs (4 atoms, 14 bands): 18 s (135 irreducible k-points) and 20 s (322 irreducible k-points) on 4 vCPUs (AMD EPYC).", "Together these used 9.7 vCPU-minutes."]}}